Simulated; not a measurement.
{"material": "Ir(111) on CaWO₄(001) (scheelite structure)", "family": "metal films on oxides and halides", "design": {"metal": "Ir(111)", "substrate": "CaWO4(001)"}, "interface": "Ir(111) on CaWO₄(001) (scheelite structure)", "metal_structure": "fcc", "model": "A clean film on a clean face, at 0 K. It is strained to a common cell with at least six of its atoms to a layer, and never to a smaller one or a multiple of that, even where the two lattices match, so it usually meets the face at many different sites. The work of adhesion is the work to part them, or twice the metal's surface energy if that is less. The contact angle follows from it by the Young–Dupré equation.", "method": "r²SCAN+rVV10 with PAW at 450 eV, in the DFT code. The learned potential PET-MAD searched for the face's reconstruction and the film's placing, and DFT relaxed the lowest that it found, with the ceramic's lower half held and the film's outer layers rigid. There is no dipole correction. Each material's crystal and surface energy, and an insulator's band edges, were calculated once beforehand, and aren't among this design's timed runs.", "check_against_measurements": {"summary": "The work of adhesion was compared with published wetting, mostly read at second hand (Harding 1970, Ogino 1973, Li 1992, Gladkikh 2015, and others). Nearly all is of liquid drops, whose works were divided by 0.78, the median ratio of the liquids' measured tensions to the calculated surface energies. On 46 pairs, changes were 0.73 J/m² off, against 0.84 for predicting none, but changes of substrate alone were no better than predicting none, and Fe, Co and Ni on silica came out about 1 J/m² too low. So the least change is supported only for a change of metal. A single contact angle, fitted to all pairs, does better, at 0.60. Pairs that reacted in the laboratory were left out, though some are allowed here, such as Ti on MgO. The angle was not scored, and the height and the barrier are unchecked. Three pairs that were found later, on Y₂O₃ and BaTiO₃, were missed by 0.4 to 0.6 J/m², and leave those figures nearly as they are. Only 16 of the listed crystals were compared, so the rest are unchecked, as are films of Sb, Bi and compounds.", "properties": {"work of adhesion": {"bar": "missed, with an error in a change of 0.73 J/m² where at most 0.45 was allowed, and 73% of signs right where 80% were needed", "least_change_taken_as_resolved": "0.8 J/m²"}}, "failed": {"a work of adhesion's change between two substrates": "an error in a change of 0.68 J/m², against a bar of 0.45 and 0.60 for predicting no change"}}, "warnings": ["There is no Hubbard U, and no spin unless the metal is a magnet, so electrons that pass to the oxide's cations are poorly described."], "work_of_adhesion_J_per_m2": 0.66, "work_to_part_J_per_m2": 0.66, "work_to_part_before_sides_relax_J_per_m2": 0.8, "work_to_part_by_PET_MAD_J_per_m2": 0.3, "contact_angle_degrees": 141, "metal_surface_energy_J_per_m2": 2.91, "ceramic_surface_energy_mean_of_both_faces_J_per_m2": 0.75, "first_layer_above_highest_ceramic_atom_angstrom": 2.28, "first_layer_to_nearest_ceramic_atom": {"Ir–O": {"least_angstrom": 2.25, "mean_angstrom": 2.81}, "Ir–Ca": {"least_angstrom": 3.2, "mean_angstrom": 3.78}, "Ir–W": {"least_angstrom": 3.55, "mean_angstrom": 4.0}}, "in_the_top_angstrom_of_a_cell_of_the_bare_face": "2 O", "area_angstrom2": 81.6, "film_principal_strains": [0.0522, -0.0625], "angle_as_laid_between_film_shortest_in_plane_bond_and_face_shortest_repeat_degrees": 8.1, "k_mesh": [4, 3, 1], "electron_barrier_with_HSE06_edges_eV": 1.66, "ceramic_HSE06_gap_on_its_mesh_eV": 5.69, "barrier_range_over_the_middle_atoms_eV": 0.28, "barrier_definition": "The bulk's HSE06 conduction edge, lined up on the electrostatic potential at the slab's middle atoms, less the slab's r²SCAN+rVV10 Fermi level. The range is the span of those atoms' line-ups. That span is between single sites of a thin, relaxed slab, and isn't the mean's error. In 173 test designs the innermost atoms alone moved the mean by at most about 0.25 eV.", "bulk_HSE06_and_r2SCAN_edges_seconds_on_16_CPUs": 57, "crystals": ["CaWO₄ is indexed in I41/a, with a = 5.217 Å, c = 11.261 Å, as DFT relaxed it. It started from the Crystallography Open Database's entry 9009627, which PET-MAD relaxed first."], "structure_relaxed_by_PET_MAD": {"cell_angstrom": [[5.217, 5.217, 0.0], [-5.217, 10.433, 0.0], [0.0, 0.0, 30.252]], "elements": ["O", "O", "O", "O", "O", "O", "Ca", "Ca", "Ca", "W", "W", "W", "O", "O", "O", "O", "O", "O", "O", "O", "O", "O", "O", "O", "Ca", "Ca", "Ca", "W", "W", "W", "O", "O", "O", "O", "O", "O", "O", "O", "O", "O", "O", "O", "Ca", "Ca", "Ca", "W", "W", "W", "O", "O", "O", "O", "O", "O", "O", "O", "O", "O", "O", "O", "Ca", "Ca", "Ca", "W", "W", "W", "O", "O", "O", "O", "O", "O", "Ir", "Ir", "Ir", "Ir", "Ir", "Ir", "Ir", "Ir", "Ir", "Ir", "Ir", "Ir", "Ir", "Ir", "Ir", "Ir", "Ir", "Ir", "Ir", "Ir", "Ir", "Ir", "Ir", "Ir", "Ir", "Ir", "Ir", "Ir", "Ir", "Ir", "Ir", "Ir", "Ir", "Ir", "Ir", "Ir", "Ir", "Ir", "Ir", "Ir", "Ir", "Ir", "Ir", "Ir", "Ir", "Ir", "Ir", "Ir", "Ir", "Ir", "Ir", "Ir"], "positions_angstrom": [[-1.148, 11.318, 5.5], [4.069, 6.101, 5.5], [-1.148, 6.101, 5.5], [1.153, 4.341, 5.501], [1.153, 9.557, 5.501], [-4.063, 9.557, 5.501], [2.61, 2.612, 6.505], [2.61, 7.829, 6.505], [-2.606, 7.829, 6.505], [0.002, 0.004, 6.503], [0.002, 5.221, 6.503], [0.002, 10.437, 6.503], [-0.913, 14.364, 7.402], [-0.913, 3.931, 7.402], [-0.913, 9.147, 7.402], [0.915, 1.295, 7.402], [0.915, 6.512, 7.402], [0.915, 11.728, 7.402], [-1.743, 11.683, 8.287], [3.473, 6.466, 8.287], [-1.743, 6.466, 8.287], [1.745, 3.975, 8.285], [1.745, 9.191, 8.285], [-3.472, 9.191, 8.285], [0.001, 2.611, 9.237], [0.001, 7.827, 9.237], [0.001, 13.044, 9.237], [-2.607, 10.436, 9.245], [2.61, 5.219, 9.245], [-2.607, 5.219, 9.245], [3.867, 4.403, 10.221], [-1.349, 4.403, 10.221], [-1.349, 9.62, 10.221], [-3.867, 11.247, 10.221], [1.349, 6.03, 10.221], [1.349, 11.247, 10.221], [1.401, 3.426, 11.17], [1.361, 8.638, 11.134], [-3.842, 8.646, 11.227], [-1.392, 12.228, 11.162], [3.846, 6.99, 11.169], [-1.391, 7.015, 11.205], [0.005, 0.001, 12.09], [0.02, 5.235, 12.054], [-0.005, 10.428, 12.037], [2.62, 2.618, 12.175], [2.606, 7.835, 12.121], [-2.607, 7.83, 12.207], [-3.544, 11.858, 13.16], [1.745, 6.622, 13.138], [1.679, 11.831, 13.175], [3.547, 3.834, 13.136], [-1.671, 3.827, 13.062], [-1.7, 9.06, 13.16], [0.943, 3.997, 13.869], [0.975, 9.14, 13.88], [-4.265, 9.084, 14.09], [-0.976, 11.705, 13.848], [4.384, 6.449, 14.022], [-0.923, 6.557, 13.983], [-2.647, 10.48, 15.034], [2.653, 5.206, 14.984], [-2.57, 5.199, 14.959], [0.052, 2.66, 14.714], [0.041, 7.876, 14.769], [0.004, 12.908, 14.775], [1.267, 2.062, 15.885], [1.17, 7.038, 15.866], [0.965, 11.874, 15.864], [-1.168, 13.663, 15.884], [-1.144, 3.497, 15.69], [-0.99, 8.833, 15.87], [-1.444, 17.82, 18.187], [-2.597, 15.451, 18.227], [1.347, 18.206, 18.078], [0.155, 15.808, 18.184], [-2.99, 19.848, 18.211], [-4.215, 17.432, 18.098], [-0.225, 20.258, 18.211], [-4.595, 21.861, 18.093], [-5.93, 19.411, 18.091], [-1.87, 22.224, 18.166], [-6.32, 23.83, 18.089], [-2.235, 26.674, 18.232], [-3.407, 24.286, 18.2], [-0.087, 18.732, 20.37], [-1.309, 16.33, 20.388], [-2.55, 13.888, 20.343], [1.48, 16.708, 20.379], [-1.717, 20.735, 20.394], [-2.941, 18.326, 20.385], [-4.124, 15.928, 20.351], [-3.322, 22.744, 20.389], [-4.553, 20.335, 20.297], [-0.497, 23.146, 20.327], [-4.942, 24.74, 20.369], [-6.098, 22.366, 20.322], [-2.095, 25.157, 20.384], [1.209, 19.615, 22.539], [0.005, 17.207, 22.539], [-1.199, 14.8, 22.539], [-2.403, 12.392, 22.539], [-0.396, 21.621, 22.539], [-1.6, 19.214, 22.539], [-2.804, 16.806, 22.539], [-2.002, 23.628, 22.539], [-3.205, 21.22, 22.539], [-4.409, 18.812, 22.539], [-3.607, 25.634, 22.539], [-4.81, 23.226, 22.539], [-6.014, 20.819, 22.539], [-1.466, 17.742, 24.752], [-2.67, 15.334, 24.752], [1.342, 18.143, 24.752], [0.139, 15.736, 24.752], [-3.072, 19.748, 24.752], [-4.275, 17.341, 24.752], [-0.263, 20.15, 24.752], [-4.677, 21.755, 24.752], [-5.88, 19.347, 24.752], [-1.868, 22.156, 24.752], [-6.282, 23.761, 24.752], [-2.269, 26.57, 24.752], [-3.473, 24.162, 24.752]]}, "structure_relaxed_by_DFT": {"cell_angstrom": [[5.217, 5.217, 0.0], [-5.217, 10.433, 0.0], [0.0, 0.0, 30.252]], "elements": ["O", "O", "O", "O", "O", "O", "Ca", "Ca", "Ca", "W", "W", "W", "O", "O", "O", "O", "O", "O", "O", "O", "O", "O", "O", "O", "Ca", "Ca", "Ca", "W", "W", "W", "O", "O", "O", "O", "O", "O", "O", "O", "O", "O", "O", "O", "Ca", "Ca", "Ca", "W", "W", "W", "O", "O", "O", "O", "O", "O", "O", "O", "O", "O", "O", "O", "Ca", "Ca", "Ca", "W", "W", "W", "O", "O", "O", "O", "O", "O", "Ir", "Ir", "Ir", "Ir", "Ir", "Ir", "Ir", "Ir", "Ir", "Ir", "Ir", "Ir", "Ir", "Ir", "Ir", "Ir", "Ir", "Ir", "Ir", "Ir", "Ir", "Ir", "Ir", "Ir", "Ir", "Ir", "Ir", "Ir", "Ir", "Ir", "Ir", "Ir", "Ir", "Ir", "Ir", "Ir", "Ir", "Ir", "Ir", "Ir", "Ir", "Ir", "Ir", "Ir", "Ir", "Ir", "Ir", "Ir", "Ir", "Ir", "Ir", "Ir"], "positions_angstrom": [[-1.148, 11.318, 5.5], [4.069, 6.101, 5.5], [-1.148, 6.101, 5.5], [1.153, 4.341, 5.501], [1.153, 9.557, 5.501], [-4.063, 9.557, 5.501], [2.61, 2.612, 6.505], [2.61, 7.829, 6.505], [-2.606, 7.829, 6.505], [0.002, 0.004, 6.503], [0.002, 5.221, 6.503], [0.002, 10.437, 6.503], [-0.913, 14.364, 7.402], [-0.913, 3.931, 7.402], [-0.913, 9.147, 7.402], [0.915, 1.295, 7.402], [0.915, 6.512, 7.402], [0.915, 11.728, 7.402], [-1.743, 11.683, 8.287], [3.473, 6.466, 8.287], [-1.743, 6.466, 8.287], [1.745, 3.975, 8.285], [1.745, 9.191, 8.285], [-3.472, 9.191, 8.285], [0.001, 2.611, 9.237], [0.001, 7.827, 9.237], [0.001, 13.044, 9.237], [-2.607, 10.436, 9.245], [2.61, 5.219, 9.245], [-2.607, 5.219, 9.245], [3.867, 4.403, 10.221], [-1.349, 4.403, 10.221], [-1.349, 9.62, 10.221], [-3.867, 11.247, 10.221], [1.349, 6.03, 10.221], [1.349, 11.247, 10.221], [1.414, 3.433, 11.099], [1.386, 8.647, 11.079], [-3.828, 8.644, 11.168], [-1.402, 12.222, 11.095], [3.835, 6.991, 11.117], [-1.396, 7.01, 11.144], [0.013, -0.004, 12.097], [0.022, 5.24, 12.053], [0.001, 10.429, 12.036], [2.622, 2.62, 12.129], [2.611, 7.839, 12.098], [-2.602, 7.828, 12.17], [-3.539, 11.845, 13.091], [1.744, 6.609, 13.085], [1.689, 11.818, 13.123], [3.558, 3.837, 13.074], [-1.649, 3.825, 13.03], [-1.69, 9.064, 13.106], [0.988, 3.967, 13.773], [1.009, 9.108, 13.791], [-4.248, 9.062, 14.003], [-0.984, 11.726, 13.765], [4.368, 6.474, 13.952], [-0.928, 6.574, 13.908], [-2.633, 10.469, 14.973], [2.672, 5.198, 14.934], [-2.556, 5.197, 14.926], [0.073, 2.664, 14.654], [0.058, 7.872, 14.712], [0.011, 12.901, 14.717], [1.282, 2.033, 15.8], [1.185, 7.023, 15.793], [0.966, 11.849, 15.788], [-1.156, 13.658, 15.818], [-1.077, 3.537, 15.651], [-0.959, 8.853, 15.792], [-1.451, 17.838, 18.13], [-2.621, 15.451, 18.126], [1.355, 18.218, 18.063], [0.133, 15.82, 18.115], [-3.0, 19.864, 18.131], [-4.214, 17.447, 18.058], [-0.245, 20.26, 18.119], [-4.62, 21.872, 18.054], [-5.911, 19.424, 18.048], [-1.88, 22.236, 18.108], [-6.306, 23.851, 18.056], [-2.237, 26.672, 18.132], [-3.404, 24.297, 18.129], [-0.101, 18.725, 20.291], [-1.32, 16.328, 20.296], [-2.556, 13.896, 20.275], [1.477, 16.705, 20.3], [-1.715, 20.74, 20.308], [-2.957, 18.324, 20.303], [-4.141, 15.913, 20.276], [-3.341, 22.74, 20.303], [-4.56, 20.326, 20.247], [-0.505, 23.143, 20.252], [-4.953, 24.738, 20.286], [-6.115, 22.354, 20.24], [-2.109, 25.155, 20.307], [1.191, 19.61, 22.465], [-0.013, 17.202, 22.465], [-1.217, 14.794, 22.465], [-2.421, 12.387, 22.465], [-0.414, 21.616, 22.465], [-1.618, 19.208, 22.465], [-2.822, 16.801, 22.465], [-2.019, 23.622, 22.465], [-3.223, 21.215, 22.465], [-4.427, 18.807, 22.465], [-3.625, 25.629, 22.465], [-4.828, 23.221, 22.465], [-6.032, 20.813, 22.465], [-1.484, 17.737, 24.678], [-2.688, 15.329, 24.678], [1.324, 18.138, 24.678], [0.121, 15.73, 24.678], [-3.09, 19.743, 24.678], [-4.293, 17.336, 24.678], [-0.281, 20.144, 24.678], [-4.695, 21.75, 24.678], [-5.898, 19.342, 24.678], [-1.886, 22.151, 24.678], [-6.3, 23.756, 24.678], [-2.287, 26.565, 24.678], [-3.491, 24.157, 24.678]]}, "run_times": ["search of a film's placings with PET-MAD (124 atoms): 140 s on 16 vCPUs (AMD EPYC).", "r²SCAN+rVV10 relaxation of a slab, 5 runs (52 to 124 atoms): 53 to 396 s each on 16 vCPUs (AMD EPYC).", "r²SCAN+rVV10 levels of a slab (124 atoms): 105 s on 16 vCPUs (AMD EPYC)."]}